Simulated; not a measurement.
{"formula": "BaMn2Si2O7", "space_group": "C2/c", "property": "electric field gradients and quadrupole couplings", "method": {"name": "r²SCAN+U (U = 1.7 eV on Mn)", "program": "dft", "known_error": "In our tests on 74 crystals, none a known magnet or with a U, 83 quadrupole couplings lay typically 10% from the measured ones, but small ones can be far off, and in four salts with nearly degenerate d orbitals Fe's Mössbauer splittings were mostly 1.6 to 3 times too large."}, "notes": ["The gradients are for atoms at rest. Vzz is the tensor's principal value of largest size. A coupling is the size of eQVzz/h, for the isotope's tabulated quadrupole moment Q (Stone, IAEA, INDC(NDS)-0833, 2021). A site's number counts its element's sites in the structure's order.", "The gradients are those of the magnetic state, whose order, uneven filling of the orbitals or slight distortion can give a site a gradient or an asymmetry that the structure's symmetry forbids. Where it makes a site's atoms differ, the largest is given. An NQR line leaves out the hyperfine field of that order, which would split it.", "The remaining notes are on the crystal's structure and ground state.", "In our tests on oxides of divalent Mn or Ni, the gap in r²SCAN with a U was mostly too narrow, by up to 1.8 eV.", "r²SCAN+U can choose the wrong magnetic order, or give one to a crystal that really has none."], "caution": "Some of these results are doubtful; see the notes after them.", "values": {"sites": {"Ba": {"Vzz_1e21_V_per_m2": -9.26, "asymmetry": 0.62, "isotope": "137Ba", "quadrupole_coupling_size_MHz": 52.8, "highest_NQR_line_MHz": 28.0}, "Mn1": {"Vzz_1e21_V_per_m2": -4.51, "asymmetry": 0.32, "Vzz_axis": "at 21° to its shortest bond (to O)", "isotope": "55Mn", "quadrupole_coupling_size_MHz": 36.0, "highest_NQR_line_MHz": 10.6}, "Mn2": {"Vzz_1e21_V_per_m2": -2.04, "asymmetry": 0.99, "isotope": "55Mn", "quadrupole_coupling_size_MHz": 16.3, "highest_NQR_line_MHz": 4.31}, "Mn3": {"Vzz_1e21_V_per_m2": -2.09, "asymmetry": 0.54, "Vzz_axis": "at 42° to its shortest bond (to O)", "isotope": "55Mn", "quadrupole_coupling_size_MHz": 16.7, "highest_NQR_line_MHz": 4.77}, "Si1": {"Vzz_1e21_V_per_m2": -2.09, "asymmetry": 0.98}, "Si2": {"Vzz_1e21_V_per_m2": 2.02, "asymmetry": 0.96}, "O1": {"Vzz_1e21_V_per_m2": 2.78, "asymmetry": 0.53, "isotope": "17O", "quadrupole_coupling_size_MHz": 1.72, "highest_NQR_line_MHz": 0.493}, "O2": {"Vzz_1e21_V_per_m2": -4.49, "asymmetry": 0.8, "isotope": "17O", "quadrupole_coupling_size_MHz": 2.78, "highest_NQR_line_MHz": 0.76}, "O3": {"Vzz_1e21_V_per_m2": 6.62, "asymmetry": 0.61, "isotope": "17O", "quadrupole_coupling_size_MHz": 4.1, "highest_NQR_line_MHz": 1.16}, "O4": {"Vzz_1e21_V_per_m2": 3.92, "asymmetry": 0.3, "isotope": "17O", "quadrupole_coupling_size_MHz": 2.43, "highest_NQR_line_MHz": 0.716}, "O5": {"Vzz_1e21_V_per_m2": 4.5, "asymmetry": 0.3, "isotope": "17O", "quadrupole_coupling_size_MHz": 2.78, "highest_NQR_line_MHz": 0.821}, "O6": {"Vzz_1e21_V_per_m2": 3.74, "asymmetry": 0.68, "isotope": "17O", "quadrupole_coupling_size_MHz": 2.32, "highest_NQR_line_MHz": 0.646}, "O7": {"Vzz_1e21_V_per_m2": 4.2, "asymmetry": 0.19, "isotope": "17O", "quadrupole_coupling_size_MHz": 2.6, "highest_NQR_line_MHz": 0.774}}}, "structure": {"cell": {"a": 7.306, "b": 12.991, "c": 14.007, "beta": 90.17}, "sites": [["Ba", "8f", 0.1972, 0.0168, 0.1212], ["Mn", "4e", 0, 0.2295, 0.25], ["Mn", "4e", 0, 0.7697, 0.25], ["Mn", "8f", 0.0328, 0.2334, 0.5094], ["Si", "8f", 0.1732, 0.3986, 0.6199], ["Si", "8f", 0.214, 0.3781, 0.1349], ["O", "8f", 0.0085, 0.3263, 0.8655], ["O", "8f", 0.0853, 0.2778, 0.1149], ["O", "8f", 0.087, 0.4831, 0.1207], ["O", "8f", 0.117, 0.1091, 0.9386], ["O", "8f", 0.1731, 0.1115, 0.2982], ["O", "8f", 0.2226, 0.1334, 0.7541], ["O", "8f", 0.2477, 0.3663, 0.5149]], "relaxed_in": "r²SCAN+U (U = 1.7 eV on Mn)", "starting_structure": "a calculated one from the Materials Project"}, "ground_state": {"method": "r²SCAN+U", "program": "dft", "energy_above_hull_meV_per_atom": 0, "magnetic_order": "ferrimagnetic"}, "notes_on_the_results": {"notes": ["By Löwdin's projections, Mn1's d orbitals hold 5.22 electrons, and dxy + dx²−y² − (dxz + dyz)/2 − dz² is −0.02, with z along the axis of Vzz; Mn2's d orbitals hold 5.24 electrons, and dxy + dx²−y² − (dxz + dyz)/2 − dz² is −0.02, with z along the axis of Vzz; Mn3's d orbitals hold 5.24 electrons, and dxy + dx²−y² − (dxz + dyz)/2 − dz² is −0.01, with z along the axis of Vzz. These counts move charge from anions to cations, so they compare only between sites with like neighbours, and to about 0.03 electron. A positive imbalance makes Vzz more positive, but uneven p orbitals, which aren't counted, often outweigh it.", "Where the asymmetry is near 1, Vzz's sign and axis say little."]}, "run_times": {"this_property": ["r²SCAN+U single point with electric field gradients (48 atoms, 60 k-points, spin-polarised): 66 s on 16 vCPUs (AMD EPYC).", "r²SCAN+U single point (48 atoms, 60 k-points, spin-polarised): 2.7 min on 16 vCPUs (Intel Xeon).", "Together these used 61 vCPU-minutes."]}}